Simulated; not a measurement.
{"formula": "TlSr2AtO6", "space_group": "R3", "property": "spin–orbit splittings at the band edges", "method": {"name": "r²SCAN with spin–orbit coupling", "program": "dft", "known_error": "In our tests on 11 semiconductors with no atom heavier than tellurium, r²SCAN's split-off energies were typically 5% under the measured ones (in Carrier and Wei, arXiv:cond-mat/0403409), while its gaps are usually too narrow, and its spin splittings have had only one test against measurement (Sakano et al., arXiv:1205.3005)."}, "notes": ["The bands, and so the gap, were made self-consistent with spin–orbit coupling, with no atom moved.", "Coordinates of k are in the reciprocal axes of the conventional cell.", "The remaining notes are on the crystal's structure and ground state.", "Nearly all the compounds of At from which the hull is built are copies of like elements' compounds, so a missing competing phase is likelier than usual.", "Spin–orbit coupling, left out unless a result names it, is strong in At. In our r²SCAN tests it raised four astatides' formation energies by 0.2 eV per At atom, lowered KAtF₄'s by as much, and narrowed the astatides' gaps by up to 0.9 eV.", "The gap in r²SCAN is typically 20 to 30% too narrow, by our tests.", "With spin–orbit coupling a gap in r²SCAN is usually too narrow, so it needn't be nearer the real one than the gap without."], "values": {"r²SCAN_gap_without_the_coupling_eV": 1.18, "r²SCAN_gap_with_the_coupling_eV": 0.94, "valence_top_at": "near k = (0.49, −0.48, 1.03)", "conduction_bottom_at": "near k = (0.51, −0.01, 0.48)", "valence_spin_splitting_meV": 2, "valence_spin_splitting_coefficient_α_eV_Å": 0.08, "conduction_spin_splitting_meV": 5, "conduction_spin_splitting_coefficient_α_eV_Å": 0.22}, "structure": {"cell": {"a": 6.036, "c": 14.757}, "sites": [["Tl", "3a", 0, 0, 0], ["Sr", "3a", 0, 0, 0.2342], ["Sr", "3a", 0, 0, 0.7356], ["At", "3a", 0, 0, 0.5031], ["O", "9b", 0.0048, 0.4111, 0.7637], ["O", "9b", 0.027, 0.6065, 0.2606]], "relaxed_in": "r²SCAN", "starting_structure": "a guess, made by putting other elements into another crystal's structure, with its cell estimated from like compounds, by learned potentials and a fit to DFT's volumes"}, "ground_state": {"method": "r²SCAN", "program": "dft", "energy_above_hull_meV_per_atom": 0, "magnetic_order": "none"}, "notes_on_the_results": {"notes": ["Without the coupling, neither edge is a threefold level that lies clear of the other bands, so no split-off energy is given.", "Spins at the valence edge: the band's two branches lie 1.7 meV apart. The edge lies 0.020 Å⁻¹ from the zone-boundary point k = (0, 0.5, 1), where time reversal makes them meet, and under 1 meV higher than the band there. Near that point they part by 2αk, with a linear coefficient α of 0.08 eV Å roughly along [2 3 0] and next to nothing across it. The spins keep mostly to one axis, roughly along [1 3 0]. Their component along it makes up 96% of their squared length, with each direction of k weighted by its splitting squared. The points that are equivalent to it, or nearly, have other axes, and over them all the share is 43%. Rashba's pattern makes up 11% of the spins' squared length, with the same weights.", "Spins at the conduction edge: the band's two branches lie 5.3 meV apart. The edge lies 0.013 Å⁻¹ from the zone-boundary point k = (0.5, 0, 0.5), where time reversal makes them meet, and 1.4 meV lower than the band there. Near that point they part by 2αk, with a linear coefficient α of 0.22 eV Å roughly along [0 3 2], 0.15 roughly along [1 −3 1], and next to nothing at right angles to both. The spins mix Rashba's pattern with a radial one. Their component along any one axis makes up at most 68% of their squared length, with each direction of k weighted by its splitting squared. The points that are equivalent to it, or nearly, have other axes, and over them all the share is 36%. Rashba's pattern makes up 19% of the spins' squared length, with the same weights."]}, "run_times": {"this_property": ["r²SCAN+SOC single point with band energies (10 atoms, 4×4×4 k-mesh, with a search for the band edges over many further k-points): 3.6 min on 16 vCPUs (Intel Xeon)."]}}